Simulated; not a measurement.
{"formula": "RbSc2Cl6", "space_group": "C2/m", "property": "altermagnetism and spin splitting", "method": {"name": "r²SCAN+rVV10", "program": "dft", "known_error": "Its classing of a given order agreed with a second analysis for all 137 antiferromagnets in our tests, so it is as sure as the calculated order and structure."}, "notes": ["The remaining notes are on the crystal's structure and ground state.", "Without a U, the gap in r²SCAN+rVV10 of a compound with moments on an open d shell can be several times too narrow.", "r²SCAN+rVV10 can choose the wrong magnetic order, or give one to a crystal that really has none."], "values": {"is_altermagnet": false, "largest_spin_moment_within_a_sphere_μB": 0.32}, "structure": {"cell": {"a": 6.482, "b": 10.959, "c": 7.494, "beta": 92.15}, "sites": [["Rb", "2a", 0, 0, 0], ["Sc", "4h", 0, 0.3472, 0.5], ["Cl", "4i", 0.3736, 0, 0.7196], ["Cl", "8j", 0.1714, 0.178, 0.3136]], "relaxed_in": "r²SCAN+rVV10", "starting_structure": "a calculated one from the Alexandria database"}, "ground_state": {"method": "r²SCAN+rVV10", "program": "dft", "energy_above_hull_meV_per_atom": 21, "magnetic_order": "antiferromagnetic"}, "notes_on_the_results": {"notes": ["In the calculated order, spins are parallel out to 3.35 Å, and opposed in all of the Sc–Sc pairs at 3.88 Å. The real crystal's pattern can be another.", "It isn't an altermagnet, since a translation takes one spin's atoms to the other's, which makes the two spins' bands the same at every k-point. None of the orders that were searched is one.", "The remaining notes are on the crystal's structure and ground state.", "The crystal's relaxation began in space group P-31m with 9 atoms in the primitive cell, and didn't keep that symmetry."]}}